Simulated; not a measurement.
{"formula": "HgTe", "space_group": "F-43m", "property": "the elastic constants, and the bulk, shear and Young's moduli, in HSE06+D3", "method": {"name": "small strains in HSE06, starting from the crystal as relaxed in HSE06+D3", "program": "dft", "run_in": "HSE06+D3", "as_run": ["The DFT code strained the relaxed crystal in HSE06+D3. Its stresses are corrected for a coarse k-mesh by runs of r²SCAN+rVV10. r²SCAN has next to no gap there, so that correction is rough."], "in_general": "The crystal is relaxed in HSE06, with D3 dispersion if its ground state is in HSE06+D3 or has layers, chains or molecules, and strained slightly along each independent direction, in its magnetic order. Each cell's atoms are relaxed on a coarse k-mesh, and r²SCAN's change of stress on a fine one corrects for that, except in magnetic, correlated or nearly gapless insulators. The moduli are Hill's means at 0 K. The DFT code relaxes the crystal and each strained cell's atoms, and gives the stresses. Our own scripts combine them and fit the constants."}, "caution": "Some of these results are doubtful; see the notes after them.", "structure": {"cell": {"a": 6.448}, "sites": [["Hg", "4a", 0, 0, 0], ["Te", "4c", 0.25, 0.25, 0.25]], "relaxed_in": "HSE06+D3", "starting_structure": "a measured one from the Crystallography Open Database"}, "values": {"bulk_modulus_in_HSE06+D3_in_GPa": 48, "shear_modulus_in_HSE06+D3_in_GPa": 15, "Young's_modulus_in_HSE06+D3_in_GPa": 40}, "notes_on_the_results": {"notes": ["The DFT code strained the relaxed crystal in HSE06+D3. Its stresses are corrected for a coarse k-mesh by runs of r²SCAN+rVV10. r²SCAN has next to no gap there, so that correction is rough.", "Elastic constants in GPa (atoms relaxed under strains of about 2%): C₁₁ = 58.9, C₁₂ = 42.5, C₄₄ = 22.1.", "A polycrystal, by Hill's mean: bulk modulus 48.0 GPa, shear modulus 14.9 GPa, Young's modulus 40.5 GPa, Poisson's ratio 0.36.", "With 1,000 k-points on the coarse mesh in place of 729, the bulk and shear moduli are 48.0 and 14.9 GPa, and single strains' stiffnesses move by up to 1%.", "Held at the hybrid's lattice and not its own, and with its atoms relaxed, r²SCAN+rVV10 gives a bulk modulus of 51.6 GPa and a shear modulus of 12.4 GPa."], "on_the_method": {"caveats": ["With 1,000 k-points on the coarse mesh in place of 729, the bulk and shear moduli are 48.0 and 14.9 GPa, and single strains' stiffnesses move by up to 1%."]}}, "run_times": {"this_calculation": ["r²SCAN+rVV10 relaxation in a fixed cell for the elastic constants (2 atoms, 18×18×18 k-mesh, 1 step): 19 s on 4 vCPUs (Intel Xeon).", "r²SCAN+rVV10 relaxation in a fixed cell for the elastic constants, 2 runs (2 atoms, 18×18×18 k-mesh, 3 steps): 79 s to 1.9 min each on 16 vCPUs (Intel Xeon).", "HSE06+D3 relaxation in a fixed cell for the elastic constants, 2 runs (2 atoms, 9×9×9 k-mesh): 1.9 min (3 steps) and 2.5 min (4 steps) on 16 vCPUs (Intel Xeon).", "r²SCAN+rVV10 single point for the elastic constants, 6 runs (2 atoms): from 6 s (9×9×9 k-mesh) to 27 s (18×18×18 k-mesh) on 4 vCPUs (Intel Xeon), summing to 81 s.", "HSE06+D3 single point for the elastic constants, 2 runs (2 atoms, 10×10×10 k-mesh): 93 s to 1.9 min each on 16 vCPUs.", "Together these used 3.0 vCPU-hours."]}}